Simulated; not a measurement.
{"formula": "AcScPd2Ga2", "space_group": "P-3m1", "property": "relaxed structure and formation energy", "method": {"name": "r²SCAN", "program": "dft", "known_error": "On alloys and other crystals with few anions or none in our tests, it missed measured formation enthalpies by 0.05 eV per atom and volumes by 1.5% on average."}, "notes": ["A learned potential took the relaxation's first steps, and DFT finished it. No distortion of lower symmetry was looked for, except any that an order of spins or orbitals brings, so the crystal may be unstable against one.", "The values with spin–orbit coupling rest on a further run, with no atom moved. All the others leave it out.", "The hull is built from a list of measured and predicted phases of these elements, in the same method. Most of those were relaxed by a learned potential and then loosely by DFT, which in a few left the potential's cell as it was.", "In our tests the cohesive energies of 22 transition metals missed by 0.4 eV per atom on average, and a compound carries its elements' errors in proportion.", "The states at the Fermi level are averaged over about 0.1 eV.", "Our list of phases has no other structure of this formula, so none was compared.", "Actinium has no stable isotope, so this crystal is radioactive."], "structure": {"cell": {"a": 4.485, "c": 7.218}, "sites": [["Ac", "1a", 0, 0, 0], ["Sc", "1b", 0, 0, 0.5], ["Pd", "2d", "1/3", "2/3", 0.3088], ["Ga", "2d", "1/3", "2/3", 0.6869]], "relaxed_in": "r²SCAN", "before_relaxation": {"source": "a calculated one from the Alexandria database", "space_group": "P-3m1", "cell": {"a": 4.521, "c": 7.166}, "sites": [["Ac", "1a", 0, 0, 0], ["Sc", "1b", 0, 0, 0.5], ["Pd", "2d", "1/3", "2/3", 0.3042], ["Ga", "2d", "1/3", "2/3", 0.6894]]}}, "values": {"formation_energy_eV_per_atom": -0.883, "energy_above_hull_meV_per_atom": 0, "cohesive_energy_eV_per_atom": 4.46, "band_gap_eV": 0.0, "states_at_fermi_level_per_eV_per_atom": 0.69, "unenhanced_sommerfeld_coefficient_mJ_per_K2_per_mol_of_atoms": 1.62, "density_g_per_cm3": 8.24, "volume_Å3_per_atom": 20.96, "magnetic_order": "none", "formation_energy_with_spin_orbit_eV_per_atom": -0.887, "band_gap_with_spin_orbit_eV": 0.0, "states_at_fermi_level_with_spin_orbit_per_eV_per_atom": 0.65, "dimensions_of_bonding": 3, "is_polar": false, "nearest_neighbours_Å": {"Pd–Ga": 2.59, "Sc–Ga": 2.92, "Ac–Pd": 3.42}, "neighbours": {"Ac": "6 Pd at 3.42 Å, 6 Ga at 3.44 Å and 2 Sc at 3.61 Å", "Sc": "6 Ga at 2.92 Å, 6 Pd at 2.93 Å and 2 Ac at 3.61 Å", "Pd": "4 Ga (3 at 2.59 and 1 at 2.73 Å), 3 Sc at 2.93 Å and 3 Ac at 3.42 Å", "Ga": "4 Pd (3 at 2.59 and 1 at 2.73 Å), 3 Sc at 2.92 Å and 3 Ac at 3.44 Å"}, "shortest_distances_of_other_pairs_Å": {"Ga–Ga": 3.74, "Pd–Pd": 3.78}, "lowest_mixture_of_other_formulas": [{"formula": "AcPdGa", "space_group": "P2_1/c", "share_of_atoms": 0.5, "formation_energy_eV_per_atom": -0.835, "structure_is_by_analogy": true}, {"formula": "ScPdGa", "space_group": "Pnma", "share_of_atoms": 0.5, "formation_energy_eV_per_atom": -0.892, "structure_is_from": "the Materials Project"}], "energy_above_that_mixture_meV_per_atom": -20}, "notes_on_the_results": {"notes": ["The formation energy is relative to fcc Ac, hcp Sc (ferromagnetic in r²SCAN, unlike the real metal; the moments lower that metal by about 40 meV per Sc atom), fcc Pd (ferromagnetic in r²SCAN, unlike the real metal; the moments lower that metal by about 10 meV per Pd atom) and α-Ga.", "The relaxed crystal is itself among the listed phases, one from Alexandria.", "No lower state came from starting with parallel or opposed spins."]}, "run_times": {"relaxation_and_ground_state": ["The learned potential PET-MAD, first guess at the structure, which DFT may not use (6 atoms): 17 s on 4 vCPUs (AMD EPYC).", "r²SCAN single point, 7 runs: from 13 s (6 atoms, 288 k-points, light settings) to 49 s (6 atoms, 288 k-points, spin-polarised, light settings) on 4 vCPUs (Intel Xeon), summing to 3.8 min.", "r²SCAN single point, 2 runs (12 atoms, 144 k-points, spin-polarised, light settings): 13 to 23 s each on 16 vCPUs.", "r²SCAN relaxation (6 atoms, 375 k-points, 6 steps): 73 s on 4 vCPUs (Intel Xeon).", "r²SCAN single point with band energies (6 atoms, 450 k-points, bands at 237 k-points): 46 s on 4 vCPUs (Intel Xeon).", "r²SCAN single point with density of states (6 atoms, 196 k-points, 1,568-point k-mesh for the density of states): 17 s on 4 vCPUs (Intel Xeon).", "r²SCAN+SOC single point with density of states (6 atoms, 196 k-points, 1,568-point k-mesh for the density of states): 68 s on 16 vCPUs (Intel Xeon).", "Together these used 53 vCPU-minutes."]}}